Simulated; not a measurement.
{"reaction": "IrCl → Ir + Cl", "what": "Loss of Cl from iridium monochloride as a radical, in the gas", "about": "Each species is calculated as one uncharged molecule in vacuum, in its lowest form found, whatever its form in a real solid, liquid or vapour. Molecules are chosen to fill series, and some have never been made.", "series": ["Loss of Cl from MCl as a radical, in the gas", "Loss of X from IrX as a radical, in the gas", "Loss of Cl from IrClₙ as a radical, in the gas"], "method": {"program": "The DFT code, in Gaussian basis sets, with all electrons and scalar relativity (X2C).", "structures": "Shapes, conformers and spins were searched with the learned potential OrbMol-v2. The lowest few of each spin were then relaxed in PBE0-D3(BJ), which also gave the harmonic vibrations. That used x2c-TZVPPall on C and H, and the energies' basis on other atoms.", "energies": "Single points on those structures, each with a search for lower electronic states, in x2c-TZVPPall (quadruple zeta from K on) with added diffuse functions, and with no counterpoise correction. Open shells are unrestricted, and so is a singlet where that lowers it. Each species has the spin that is lowest in ωB97M-V, which is the main method. ωB97M(2) is a double hybrid. Its second-order term can fail badly for a partly filled d shell, above all in the first row.", "CCSD(T)": "On restricted Hartree–Fock orbitals, in x2c-TZVPPall, plus MP2's change on going to x2c-QZVPPall with added diffuse functions. Hf to Hg instead have cc-pwCVTZ-PP and cc-pwCVQZ-PP, with core potentials. The valence is correlated, with any shells just under it, and the rest is frozen. It isn't extrapolated to a complete basis.", "thermal_terms": "An ideal gas at 1 bar, of rigid rotors with PBE0-D3(BJ)'s unscaled harmonic vibrations. The entropy of modes under about 100 cm⁻¹ is damped by Grimme's formula. Only one conformer counts, so entropies and free energies of floppy molecules are rough. All the methods share these terms, and the spin–orbit shift.", "charges_and_bond_orders": "Intrinsic charges and spin populations come from the DFT code's own form of intrinsic atomic orbitals, and bond orders are Wiberg–Mayer indices in similar orbitals.", "spin_orbit_coupling": "Only degenerate radicals' first-order lowering is counted, from their PBE0 orbitals, or for a free atom from the DFT code's built-in PBE atom."}, "check_against_measurements": "This reaction counts as unchecked, as the check had too few cases like it. On 30 measured transition metals' bond enthalpies (nearly all to F, Cl or methyl, and none of them to Zr or Hf), ωB97M-V is off by a mean of 18 kJ/mol (4.8%), and passes the marks that were set beforehand.", "check_of_the_search": "Of 139 random reactions that were searched again, with 2.5 times the effort and other random starts, 0 of 263 species and 2 of 32 saddles came out over 4 kJ/mol lower. The largest fall in a barrier was 41 kJ/mol (13%). The reaction enthalpies moved by a mean of 0.1 kJ/mol (0.04%). That leaves out 1 whose repeat hadn't ended.", "doubts": ["IrCl has a degenerate ground state, whose spin–orbit lowering (about 63 kJ/mol to first order) is treated only roughly, and may be missed in part or wholly. Every method shares that error.", "Ir has a degenerate ground state, whose spin–orbit lowering (about 64 kJ/mol to first order) is treated only roughly, and may be missed in part or wholly. Every method shares that error."], "products_less_reactants": {"enthalpy_at_298_K_kJ_per_mol": {"ωB97M-V": 339.4, "PBE0-D3(BJ)": 339.8, "r²SCAN-D4": 355.8, "ωB97M(2)": 337.6, "CCSD(T)": 314.7}, "agreement": "The 5 values agree on its sign. They span 41 kJ/mol, or 12% of ωB97M-V's.", "its_parts_kJ_per_mol": {"ωB97M-V electronic energy": 343.6, "spin–orbit shift": -4.8, "PBE0-D3(BJ) zero-point energy": -2.4, "heating to 298 K": 3.0}, "PBE0-D3(BJ)_entropy_at_298_K_J_per_mol_K": 102, "ωB97M-V_Gibbs_energy_at_1_bar_kJ_per_mol": {"298 K": 309, "500 K": 288, "700 K": 266}, "D3(BJ)_dispersion's_part_of_PBE0's_value_kJ_per_mol": 3.5}, "the_broken_bond_in_PBE0-D3(BJ)": {"ligand": "Cl", "distances_Å": {"Ir–Cl": 2.146}, "bond_order": 1.13, "relaxed_force_constant_N_per_m": 291, "ligand's_intrinsic_charge_e": -0.28, "ligand's_Bader_charge_e": -0.35, "electronic_energy_to_part_the_unrelaxed_fragments_kJ_per_mol": 344, "their_relaxation_afterwards_kJ_per_mol": {"the rest": 0, "the ligand": 0}}, "ceilings_on_the_rate": {"method": "A rough ceiling, as no path was searched: the equilibrium constant, times the rate at which the two products would rejoin if every collision of hard spheres 5 Å across did so, and at most kT/h. A barrier to rejoining, a change of spin or the need to line up makes the real rate lower, perhaps by powers of ten. It's the forward rate alone, in the high-pressure limit, so a small molecule at a reactor's pressure can be far slower, and a surface far faster. The rates aren't checked against measurements, and an error of 10 kJ/mol changes one 8-fold at 300 °C. The methods share their entropies, whose error can be tenfold too, and isn't in the spread.", "200 °C": {"log10_of_the_rate_per_s": {"ωB97M-V": -22.2, "PBE0-D3(BJ)": -22.3, "r²SCAN-D4": -24.1, "ωB97M(2)": -22.0, "CCSD(T)": -19.5}, "spread_across_methods_in_powers_of_ten": 4.5, "in_ωB97M-V": {"set_by": "the products' parting", "ΔH_kJ_per_mol": 341, "log10_of_the_prefactor_of_exp(−ΔH/RT)_per_s": 15.4}}, "300 °C": {"log10_of_the_rate_per_s": {"ωB97M-V": -15.7, "PBE0-D3(BJ)": -15.8, "r²SCAN-D4": -17.2, "ωB97M(2)": -15.6, "CCSD(T)": -13.5}, "spread_across_methods_in_powers_of_ten": 3.7, "in_ωB97M-V": {"set_by": "the products' parting", "ΔH_kJ_per_mol": 341, "log10_of_the_prefactor_of_exp(−ΔH/RT)_per_s": 15.4}}, "400 °C": {"log10_of_the_rate_per_s": {"ωB97M-V": -11.1, "PBE0-D3(BJ)": -11.2, "r²SCAN-D4": -12.4, "ωB97M(2)": -11.0, "CCSD(T)": -9.2}, "spread_across_methods_in_powers_of_ten": 3.2, "in_ωB97M-V": {"set_by": "the products' parting", "ΔH_kJ_per_mol": 342, "log10_of_the_prefactor_of_exp(−ΔH/RT)_per_s": 15.4}}}, "species": [{"species": "IrCl", "name": "iridium monochloride", "formula": "ClIr", "spin": "triplet", "⟨S²⟩_in_ωB97M-V": 2.007, "spins_tried": ["singlet", "triplet", "quintet"], "electronic_energies_of_other_low_spins_over_this_one_kJ_per_mol": {"broken-symmetry singlet (a mixture of spins, with ⟨S²⟩ = 1.00 in ωB97M-V)": {"ωB97M-V": 34.3, "PBE0-D3(BJ)": 31.5, "r²SCAN-D4": 35.3, "ωB97M(2)": 32.3}}, "starts_relaxed": {"by the learned potential": 30, "by DFT, until clearly higher": 3}, "in_PBE0-D3(BJ)": {"bonds_to_the_centre": [{"ligand": "Cl", "count": 1, "distances_Å": {"Ir–Cl": 2.146}, "bond_order": 1.13, "relaxed_force_constant_N_per_m": 291, "ligand's_intrinsic_charge_e": -0.28}], "centre's_charge_e": {"intrinsic": 0.28, "Bader": 0.35}, "centre's_intrinsic_spin_population": 1.88, "dipole_moment_D": 2.89, "highest_filled_level_eV": -6.76, "orbital_gap_eV": 3.25, "zero_point_energy_kJ_per_mol": 2.4, "entropy_at_298_K_J_per_mol_K": 256, "strongest_harmonic_infrared_bands_[cm⁻¹,km/mol]": [[406, 27]], "atoms_Å": "Ir 0.000 0.000 0.000; Cl -2.116 -0.001 -0.358"}}, {"species": "Ir", "name": "iridium atom", "formula": "Ir", "spin": "quartet", "⟨S²⟩_in_ωB97M-V": 3.756, "spins_tried": ["doublet", "quartet"], "electronic_energies_of_other_low_spins_over_this_one_kJ_per_mol": {"broken-symmetry doublet (a mixture of spins, with ⟨S²⟩ = 1.75 in ωB97M-V)": {"ωB97M-V": 50.1, "PBE0-D3(BJ)": 49.2, "r²SCAN-D4": 46.2, "ωB97M(2)": 56.3}}, "in_PBE0-D3(BJ)": {"centre's_intrinsic_spin_population": 3.0, "dipole_moment_D": 0.0, "highest_filled_level_eV": -6.04, "orbital_gap_eV": 2.54, "zero_point_energy_kJ_per_mol": 0.0, "entropy_at_298_K_J_per_mol_K": 194, "atoms_Å": "Ir 0.000 0.000 0.000"}}, {"species": "Cl", "name": "chlorine atom", "formula": "Cl", "smiles": "[Cl]", "spin": "doublet", "⟨S²⟩_in_ωB97M-V": 0.752}], "run_times": ["search over shapes, conformers and spins, with the learned potential OrbMol-v2 (2 atoms): 12 s on 4 vCPUs (AMD EPYC).", "PBE0-D3(BJ) relaxations and vibrations, in the DFT code, 3 runs (1 to 2 atoms): 5 to 337 s each on 4 vCPUs (AMD EPYC, Intel Xeon).", "single points in four functionals, with PBE0's charges and bond orders, in the DFT code, 5 runs (1 to 2 atoms): 7 to 252 s each on 4 vCPUs (AMD EPYC, Intel Xeon).", "PBE0 single points without and with spin–orbit coupling, in the DFT code, 3 runs (1 to 2 atoms): 3 to 21 s each on 4 vCPUs (AMD EPYC).", "CCSD(T) in a triple-zeta basis, and MP2 in a quadruple-zeta one, in the DFT code (2 atoms): 57 s on 8 vCPUs (AMD EPYC).", "CCSD(T) in a triple-zeta basis, and MP2 in a quadruple-zeta one, in the DFT code, 2 runs (1 atoms): 4 to 22 s each on 4 vCPUs (AMD EPYC).", "PBE0-D3(BJ) single points of the two unrelaxed fragments, in the DFT code (1 atoms): 17 s on 4 vCPUs (AMD EPYC)."]}